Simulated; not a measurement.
{"material": "A free film of polar orthorhombic (Pca2₁) HfO2 with (100) faces, 6 layers of cations thick, at its crystal's own lattice, with 2 × (HCl taken up) on each face of the cell", "series": ["A free film of polar orthorhombic (Pca2₁) HfO2 with (100) faces, 6 layers of cations thick, at its crystal's own lattice, with both faces ended alike. What changes is the ending.", "A free film of HfO2 with faces that come from the fluorite cube's {100}, 6 layers of cations thick, at its crystal's own lattice, with 2 × (HCl taken up) on each face of the cell. What changes is the phase and its face.", "A free film of polar orthorhombic (Pca2₁) HfO2 with (100) faces, 6 layers of cations thick, at its crystal's own lattice, with n × (HCl taken up) on each face of the cell. What changes is the number n.", "A free film of a compound in the phase polar orthorhombic (Pca2₁) with (100) faces, 6 layers of cations thick, at its crystal's own lattice, with 2 × (HCl taken up) on each face of the cell. What changes is the compound."], "method": "Plane-wave PAW DFT in VASP 6.6.1, with static nuclei and a 600 eV cutoff, on a neutral periodic film of Hf12O24Cl4H4 with 14 Å of vacuum and a dipole correction. It was cut from the crystal's r²SCAN+rVV10 structure (indexed on a cell of 5.225, 5.015 and 5.038 Å at 90.0°, 90.0° and 90.0°), with a face of 5.015 × 5.038 Å at 90.0°. Energies are on a 2×2 k-mesh that is shifted off Γ. Levels are on a 2×2 one with Γ, which can miss a band's edge, and so are HSE06's energies, as differences from r²SCAN+rVV10's. One-shot HSE06 is HSE06's energy and levels on r²SCAN+rVV10's orbitals, without self-consistency. There is no vibrational energy, substrate or electrode. The learned potential PET-MAD, with an electrostatic term of ours, relaxed 483 arrangements of a face on 1 cut of the crystal, with the inside held, and then 27 whole films. With its steps, r²SCAN+rVV10 relaxed 1 structure. No larger cell was searched, and no other phase unless the film fell into it. Every atom was free, with no symmetry. The other functionals' values are single points on that structure and on its crystal's. By our own marks, a film keeps its phase if at most a twentieth of its middle layers' bonds break, as few are new, and as vectors they lie within 0.35 Å of the crystal's on average. A bond that moves by over 1.2 Å counts as broken.", "known_errors": ["We have no measured energy for this sort of ending.", "The crystals' ionisation energies in HSE06, one-shot or self-consistent, against 9 from photoemission on oxides and GaN: 7% off on average (our mark is 10%), and 3 are too large in size; the changes between them are 71% off (mark 50%), and 24 of 27 go the right way. This missed our marks.", "A search with twice the effort, from another seed, found a lower form, by over 0.02 J/m², in 3 of 34 films with an ending or moved ions that keep their phase. The largest gain was 0.09 J/m², or 8% of their mean surface energy.", "The records give the forms so found, but a film with no such start may have missed as much.", "With hydrogen on the faces, the levels depend on which of several nearly tied arrangements is lowest. In 33 of our first 94 watered films with several forms, those within 0.1 eV of each other differed by over 0.5 eV in the vacuum's step, and by up to 1.9 eV, or 30% of an ionisation energy.", "In PBEsol, Quantum ESPRESSO's energies for each area differ from VASP's by 1.1% on average, in 82 of our bare films.", "On average over the 348 of our bare HfO2 films that had both, one-shot HSE06 differs from self-consistent HSE06 by 0.3% in the energy for each area, +0.05 eV (+0.6%) in the ionisation energy and +0.13 eV (+2.5%) in the gap.", "Another code, our DFT code, with its own PAW files, puts the polar, antipolar and tetragonal crystals' r²SCAN+rVV10 energies over the monoclinic's within 2.1 meV per cation of VASP's, and within 3.5%."], "doubts": ["Some of these results are doubtful; see the notes after them."], "thickness_at_the_crystal's_density_nm": 1.57, "r²SCAN+rVV10_phase": "Of the 42 bonds that its middle has as cut, it has broken 0, and it has made 0 new. As vectors they lie 0.04 Å from the crystal's. The coordination there is 6.7. So it keeps its phase.", "energies": {"about": "The film's energy over that of its crystal and the gases, for the area of its two faces, so it's their mean. The cell takes up 4 HCl, as free molecules at 0 K.", "surface_energy_J_per_m2": {"r²SCAN+rVV10": 0.018, "r²SCAN": 0.037, "PBEsol": -0.033, "LDA": -0.344, "one-shot HSE06": 0.088, "HSE06": 0.081}, "the_compound's_usual_phase": "monoclinic (P2₁/c)", "the_film's_energy_over_that_phase's_crystal_and_the_gases_meV_per_cation": {"r²SCAN+rVV10": 49.6, "r²SCAN": 71.3, "PBEsol": 51.2, "LDA": -41.8, "one-shot HSE06": 95.0, "HSE06": 93.6}, "its_own_crystal's_part_of_that_meV_per_cation": {"r²SCAN+rVV10": 44.8, "r²SCAN": 61.7, "PBEsol": 60.0, "LDA": 48.6, "one-shot HSE06": 71.9, "HSE06": 72.4}, "coverage": "7.92 × (HCl taken up) per nm²", "energy_of_the_change_from_the_bare_film_eV": {"for": "each (HCl taken up)", "r²SCAN+rVV10": -1.552, "r²SCAN": -1.313, "PBEsol": -1.314, "LDA": -1.779, "one-shot HSE06": -1.138, "HSE06": -1.139, "methods_agree_on_the_sign": "yes"}}, "r²SCAN+rVV10_stress": {"about": "The film's stress beyond its crystal's, as the mean of its two faces. It's positive where a face would shrink, and x is along the cell's first axis.", "surface_stress_N_per_m": {"xx": -4.79, "yy": -5.11, "xy": 1.43}}, "r²SCAN+rVV10_polarisation": {"cations'_mean_shift_against_the_anions_along_x_y_and_the_normal_A": {"in_the_crystal": [0.0, -0.287, 0.0], "in_the_film's_middle": [0.001, -0.275, 0.0]}, "about_that_shift": "The film's is the crystal's, plus the mean change in each middle cation's offset from the centre of the 8 anions that are its nearest in the unstrained crystal.", "that_shift_in_the_middle_along_the_crystal's_as_percent_of_it": 96}, "levels_eV": {"the_top's_vacuum_over_the_bottom's": {"r²SCAN+rVV10": 0.0, "r²SCAN": 0.0, "PBEsol": 0.0, "LDA": 0.0, "HSE06": 0.0}, "about_the_edges": "Against the vacuum beside each face. The film's own edges are its last filled and first empty levels, wherever in the film they lie. The crystal's edges are those of the bulk, placed by the mean potential at the middle layers' cations, so they leave out surface states and confinement.", "the_film's_own_edges": {"r²SCAN+rVV10": {"top": {"ionisation_energy": 7.92, "electron_affinity": 3.84}, "bottom": {"ionisation_energy": 7.92, "electron_affinity": 3.84}, "gap": 4.08}, "one-shot HSE06": {"top": {"ionisation_energy": 8.58, "electron_affinity": 3.33}, "bottom": {"ionisation_energy": 8.58, "electron_affinity": 3.33}, "gap": 5.25}, "HSE06": {"top": {"ionisation_energy": 8.54, "electron_affinity": 3.44}, "bottom": {"ionisation_energy": 8.54, "electron_affinity": 3.44}, "gap": 5.1}}, "the_crystal's_edges": {"r²SCAN+rVV10": {"top": {"ionisation_energy": 8.81, "electron_affinity": 3.82}, "bottom": {"ionisation_energy": 8.81, "electron_affinity": 3.82}, "gap": 4.99}, "one-shot HSE06": {"top": {"ionisation_energy": 9.56, "electron_affinity": 3.32}, "bottom": {"ionisation_energy": 9.56, "electron_affinity": 3.32}, "gap": 6.24}, "HSE06": {"top": {"ionisation_energy": 9.57, "electron_affinity": 3.42}, "bottom": {"ionisation_energy": 9.57, "electron_affinity": 3.42}, "gap": 6.15}}, "change_in_the_crystal's_ionisation_energy_from_the_bare_film_as_the_faces'_mean": {"r²SCAN+rVV10": 0.77, "one-shot HSE06": 0.76, "HSE06": 0.78, "methods_agree_on_the_sign": "yes"}}, "r²SCAN+rVV10_structure": {"about": "Coordinations are Hoppe's effective ones, with their weighted bond lengths. An anion's charge is Bader's, with its hydrogens'. A face's anions are those down to 1.2 Å under its outer layer of cations.", "space_group_within_0.05_A": "Pc", "its_cut_leaves_two_like_faces": true, "the_crystal": {"coordination": 6.8, "bond_A": 2.131, "bader_charge_e": 2.66, "anions": ["4 O on 3 cations at 2.10 Å, -1.32 e", "4 O on 4 cations at 2.17 Å, -1.34 e"]}, "layers_of_cations_from_the_top": {"coordination": [6.5, 6.7, 6.7, 6.7, 6.7, 6.5], "bond_A": [2.168, 2.125, 2.128, 2.128, 2.125, 2.168], "bader_charge_e": [2.62, 2.66, 2.66, 2.66, 2.66, 2.62]}, "spacings_between_them_A": [2.637, 2.62, 2.617, 2.62, 2.637], "their_changes_from_the_crystal's_percent": [0.9, 0.3, 0.2, 0.3, 0.9], "each_face's_anions_and_any_foreign_ones_inside": {"top": ["1 Cl on 1 cation at 2.51 Å, -0.68 e", "1 Cl on 2 cations at 2.65 Å, -0.66 e", "1 O on 3 cations at 2.09 Å, -1.30 e", "1 O on 4 cations at 2.19 Å, -1.34 e", "2 OH on 2 cations at 2.05 Å, -0.64 e"], "bottom": ["1 Cl on 1 cation at 2.51 Å, -0.68 e", "1 Cl on 2 cations at 2.65 Å, -0.66 e", "1 O on 3 cations at 2.09 Å, -1.30 e", "1 O on 4 cations at 2.19 Å, -1.34 e", "2 OH on 2 cations at 2.05 Å, -0.64 e"]}, "cell_A": [[5.015, 0.0, 0.0], [0.0, 5.038, 0.0], [0.0, 0.0, 32.0]], "fractional_positions": {"Cl": "0.0690 0.1126 0.7810; 0.5793 0.5381 0.7663; 0.5792 0.0384 0.2337; 0.0688 0.6129 0.2190", "H": "0.6154 0.0578 0.7637; 0.1154 0.6935 0.7529; 0.1153 0.1938 0.2471; 0.6151 0.5579 0.2363", "O": "0.5538 0.0347 0.7352; 0.0885 0.6296 0.7243; 0.9490 0.1057 0.6818; 0.4695 0.4921 0.6686; 0.4747 0.9942 0.6592; 0.9396 0.6042 0.6453; 0.0750 0.1049 0.6005; 0.5445 0.4995 0.5855; 0.5449 0.9996 0.5784; 0.0752 0.6068 0.5629; 0.9365 0.1078 0.5189; 0.4673 0.4991 0.5032; 0.4673 0.9991 0.4968; 0.9364 0.6078 0.4811; 0.0751 0.1069 0.4371; 0.5448 0.4997 0.4216; 0.5443 0.9996 0.4145; 0.0749 0.6050 0.3995; 0.9395 0.1044 0.3547; 0.4745 0.4944 0.3408; 0.4694 0.9923 0.3314; 0.9489 0.6060 0.3182; 0.0884 0.1298 0.2757; 0.5536 0.5349 0.2648", "Hf": "0.2583 0.2589 0.7122; 0.7317 0.7554 0.6982; 0.7399 0.2479 0.6280; 0.2723 0.7493 0.6175; 0.2731 0.2482 0.5461; 0.7391 0.7490 0.5357; 0.7390 0.2490 0.4643; 0.2730 0.7483 0.4539; 0.2722 0.2494 0.3825; 0.7398 0.7481 0.3720; 0.7316 0.2557 0.3018; 0.2582 0.7592 0.2878"}}, "notes_on_the_results": {"doubts": ["The bare film that its change counts from is only metastable, 0.06 J/m² over one that has left the phase, in r²SCAN+rVV10."]}, "run_times": ["a crystal's r²SCAN+rVV10 relaxation in VASP, with steps from PET-MAD (12 atoms): 430 s on 8 vCPUs (AMD EPYC).", "a search of the faces with the learned potential PET-MAD, 5 runs (36 to 44 atoms): 100 to 260 s each on 16 vCPUs (AMD EPYC, Intel Xeon).", "a film's r²SCAN+rVV10 relaxation in VASP, with steps from PET-MAD, 3 runs (36 to 44 atoms): 528 to 788 s each on 16 vCPUs (AMD EPYC).", "relaxations with the learned potential PET-MAD, 3 runs (36 to 44 atoms): 35 to 57 s each on 8 vCPUs (AMD EPYC, Intel Xeon).", "a film's single points in VASP, in r²SCAN+rVV10, r²SCAN, PBEsol and the LDA, with Bader's charges by critic2, 2 runs (36 to 44 atoms): 396 to 513 s each on 16 vCPUs (AMD EPYC, Intel Xeon).", "a film's one-shot HSE06 single point in VASP, after one in r²SCAN+rVV10, 2 runs (36 to 44 atoms): 398 to 408 s each on 16 vCPUs (AMD EPYC).", "a film's HSE06 single point in VASP, after one in r²SCAN+rVV10, 2 runs (36 to 44 atoms): 1,683 to 2,599 s each on 32 vCPUs (AMD EPYC).", "a crystal's single points in VASP, in r²SCAN+rVV10, r²SCAN, PBEsol and the LDA, with Bader's charges by critic2, 2 runs (12 atoms): 174 to 257 s each on 8 vCPUs (AMD EPYC).", "a crystal's one-shot HSE06 single point in VASP, after one in r²SCAN+rVV10, 3 runs (12 atoms): 95 to 135 s each on 8 vCPUs (AMD EPYC).", "a crystal's HSE06 single point in VASP, after one in r²SCAN+rVV10 (12 atoms): 544 s on 16 vCPUs (AMD EPYC).", "a crystal's HSE06 single point in VASP, after one in r²SCAN+rVV10, 2 runs (12 atoms): 583 to 599 s each on 32 vCPUs (AMD EPYC).", "a crystal's r²SCAN+rVV10 relaxation in VASP, with steps from PET-MAD (12 atoms): 473 s on 16 vCPUs (AMD EPYC).", "a crystal's single points in VASP, in r²SCAN+rVV10, r²SCAN, PBEsol and the LDA, with Bader's charges by critic2 (12 atoms): 176 s on 16 vCPUs (AMD EPYC).", "a molecule's r²SCAN+rVV10 relaxation in VASP, and its single points in the other functionals (2 atoms): 239 s on 16 vCPUs (AMD EPYC)."]}